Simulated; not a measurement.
{"material": "amorphous Zr₆₇Hf₃₃ oxide", "nominal_atomic_percent": {"Hf": 11.0, "O": 66.67, "Zr": 22.33}, "how_its_cells_were_made": "The learned potential PET-MAD-S 1.6 cooled 6 melts of about 100 atoms (starting temperature 4200 to 4500 K) at 93 to 99 K/ps, with its pressure corrected to DFT's, to 45% of their starting temperature, and then to 300 K in a few ps. VASP, in r²SCAN+rVV10 without spin, then relaxed each glass's atoms and volume at 0 K. Springs kept the hot anions from pairing. So fast a quench leaves more disorder than a real glass has, and the composition may really crystallise or unmix.", "cell": "Number 3 of 6. One cell's values scatter about the glass's.", "atoms_in_the_cell": {"Hf": 11, "O": 68, "Zr": 23}, "structure": {"method": "A learned potential's quench, last relaxed in r²SCAN+rVV10 by our DFT code.", "cubic_cell_side_angstrom": 10.825, "positions_angstrom": {"Hf": [[10.78, 4.96, 8.02], [1.49, 9.38, 2.66], [9.71, 10.45, 0.61], [6.6, 8.27, 0.67], [3.72, 7.71, 4.42], [3.26, 3.2, 0.28], [0.7, 5.81, 4.19], [8.76, 4.36, 5.46], [0.45, 4.68, 0.75], [8.39, 2.58, 2.72], [4.08, 1.04, 8.18]], "O": [[3.63, 8.05, 6.5], [10.78, 1.39, 6.67], [5.21, 2.47, 7.28], [9.67, 6.06, 0.56], [9.48, 5.61, 3.84], [8.64, 1.18, 1.23], [8.9, 8.73, 8.03], [8.29, 2.5, 9.88], [5.29, 8.81, 4.14], [6.08, 10.2, 1.58], [1.11, 9.38, 7.5], [8.22, 6.23, 6.21], [7.67, 4.21, 1.4], [4.61, 4.6, 1.02], [0.29, 0.17, 2.06], [10.2, 3.38, 1.99], [2.12, 9.22, 0.66], [0.04, 7.93, 2.96], [10.31, 4.01, 9.83], [8.5, 0.92, 7.8], [7.54, 10.15, 6.06], [1.43, 1.3, 4.47], [10.65, 8.83, 10.56], [6.5, 8.09, 7.54], [9.09, 3.6, 7.46], [1.41, 5.64, 2.25], [4.51, 6.15, 3.21], [0.01, 4.67, 5.97], [2.3, 6.38, 5.19], [8.86, 5.77, 8.69], [2.15, 9.31, 4.62], [2.34, 5.1, 10.81], [0.95, 3.16, 7.99], [5.45, 1.01, 4.51], [3.08, 10.78, 9.63], [8.59, 8.76, 1.28], [1.25, 3.8, 4.03], [5.57, 9.35, 9.89], [2.6, 1.06, 6.87], [7.99, 10.28, 10.18], [8.18, 8.4, 4.12], [1.31, 2.8, 0.53], [7.33, 7.13, 10.01], [4.59, 1.33, 0.51], [0.24, 6.91, 8.62], [7.22, 4.03, 4.03], [2.68, 8.04, 9.0], [9.57, 2.67, 4.48], [2.13, 5.44, 7.72], [10.13, 10.05, 5.41], [4.56, 7.84, 0.8], [6.16, 1.09, 9.13], [3.37, 10.61, 2.42], [8.12, 0.74, 3.77], [6.44, 2.14, 2.01], [4.83, 6.26, 8.46], [7.45, 2.53, 6.0], [3.64, 2.98, 9.15], [3.38, 3.62, 6.01], [6.68, 4.36, 9.09], [2.94, 2.48, 2.23], [6.97, 6.75, 2.03], [5.82, 4.83, 6.53], [10.81, 0.46, 9.83], [5.07, 10.26, 7.52], [2.73, 7.8, 2.7], [0.01, 7.33, 5.83], [4.77, 3.44, 3.54]], "Zr": [[7.13, 10.05, 8.25], [8.98, 7.22, 2.62], [9.38, 7.54, 9.67], [1.74, 7.35, 7.06], [3.34, 6.32, 1.45], [6.89, 6.13, 7.84], [5.98, 4.86, 2.51], [1.41, 9.55, 9.52], [4.61, 1.48, 2.72], [6.78, 0.97, 0.29], [7.15, 2.62, 8.07], [10.21, 2.01, 8.68], [8.99, 0.98, 5.68], [1.26, 10.6, 5.9], [8.3, 4.52, 10.37], [5.54, 3.1, 5.31], [1.0, 2.21, 2.67], [9.09, 8.27, 5.98], [4.55, 8.32, 8.28], [3.98, 4.5, 7.77], [3.99, 9.99, 0.58], [1.49, 2.9, 5.89], [6.74, 10.07, 4.22]]}}, "density": {"method": "The volume that VASP's r²SCAN+rVV10 gave after the learned potential's quench.", "known_error": "It was 4% from the measured density (root mean square) in 45 oxide glasses and dense films.", "g_per_cm3": 6.74}, "thermal_conductivity": {"method": "Calculated by the harmonic theory of Allen and Feldman, in r²SCAN+rVV10 without spin, by our plane-wave PAW DFT code. That relaxed the cell's atoms again at its volume, to 0.003 eV/Å, and found its force constants by perturbation theory, at 500 eV and Γ. They were interpolated to 4×4×4 wavevectors, with the long-ranged forces of the Born charges. A mode's diffusivity sums its couplings to the others by the heat flux, and we gave that sum's delta function a Gaussian's standard deviation of 1.1 meV, which is four spacings of the lower half of the modes. The modes have Bose–Einstein statistics, and the structure is frozen at every temperature. Anharmonicity, the long free paths of sound waves, any electrons' heat and a film's interfaces are left out.", "known_error": "It usually reads low, and it failed its check on films. For about 55 bulk oxide glasses at room temperature, it gave a median 0.8 of the measured value, and 0.65 to 1.1 for eight in ten. About a quarter of those were measured as diffusivities, which we multiplied by our own heat capacities. For 19 oxide and nitride films the median was 0.8 too, but that range was 0.5 to 1.6, and it predicted the changes between one laboratory's films no better than assuming none. In–Zn and In–Ga–Zn oxides read 0.45 to 0.75, and no oxide of Hf or Zr could be checked. Other temperatures are nearly unchecked, and the cold values can be much lower still, as Si₃N₄'s was at 100 K.", "at_300_k_w_per_m_k": 0.931, "along_x_y_and_z_at_300_k_w_per_m_k": [0.998, 0.901, 0.892], "by_temperature_w_per_m_k": {"100 K": 0.435, "150 K": 0.625, "200 K": 0.764, "250 K": 0.862, "300 K": 0.931, "400 K": 1.02, "500 K": 1.06, "600 K": 1.09}}, "dielectric_response": {"method": "Perturbation theory in r²SCAN+rVV10 by our DFT code, on a shifted 2×2×2 mesh, with the ions' part from the harmonic modes at Γ. One soft mode can dominate that part in a cell.", "known_error": "These weren't themselves checked against measurements. In 356 oxide cells both constants were a median 2% above those of a method in VASP, whose static constant erred by about 25% against measured oxides. That one was 1.6 to 1.8 times too high for five of nine films with much La or Zr, and only 0.4 to 0.6 of the four highest measured constants, those of Nb₂O₅, SrTa₂O₆, LaLuO₃ and a bismuth borate.", "electronic_dielectric_constant": 4.62, "static_dielectric_constant": 25.4, "mean_born_charges_e": {"Hf": 5.2, "O": -2.59, "Zr": 5.16}}, "run_times": ["r²SCAN+rVV10 relaxation, perturbation theory with a field and Allen–Feldman sums in our DFT code (102 atoms): 645 s on 16 vCPUs (AMD EPYC)."]}